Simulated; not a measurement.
{"formula": "Ca3(SeO3)2Cl2", "space_group": "C2", "property": "relaxed structure and formation energy", "method": {"name": "r²SCAN", "program": "dft", "known_error": "On oxides and halides in our tests, it missed measured formation enthalpies by 0.07 eV per atom and volumes by 1% on average. Its competing phases and elements may have used any of our builds. Put on one zero, their energies agreed within 0.13 meV per atom in nine of ten, but about one magnetic run in fifty ended in another state."}, "notes": ["A learned potential took the relaxation's first steps, and DFT finished it. No distortion of lower symmetry was looked for, except any that an order of spins or orbitals brings, so the crystal may be unstable against one.", "The hull is built from a list of measured and predicted phases of these elements, in the same method. Most of those were relaxed by a learned potential and then loosely by DFT, which in a few left the potential's cell as it was.", "A label such as Ca1 counts that element's sites, in the structure's order.", "The formation energy is relative to fcc Ca, trigonal Se, Cl₂ molecules and O₂ molecules.", "Our list of phases has no other structure of this formula, so none was compared.", "The gap in r²SCAN is typically 20 to 30% too narrow, by our tests."], "structure": {"cell": {"a": 12.502, "b": 5.4, "c": 6.512, "beta": 97.77}, "sites": [["Ca", "2a", 0, 0, 0], ["Ca", "4c", 0.2179, 0.5534, 0.2053], ["Se", "4c", 0.0892, 0.5556, 0.7354], ["Cl", "4c", 0.1631, 0.085, 0.3816], ["O", "4c", 0.0371, 0.623, 0.2237], ["O", "4c", 0.1254, 0.3029, 0.8886], ["O", "4c", 0.154, 0.7818, 0.8942]], "relaxed_in": "r²SCAN", "before_relaxation": {"source": "a guess, made by putting other elements into another crystal's structure, and relaxing or resizing it with learned potentials", "space_group": "C2", "cell": {"a": 12.535, "b": 5.377, "c": 6.511, "beta": 97.57}, "sites": [["Ca", "2a", 0, 0, 0], ["Ca", "4c", 0.2177, 0.5534, 0.2055], ["Se", "4c", 0.09, 0.5538, 0.7345], ["Cl", "4c", 0.1648, 0.0792, 0.3794], ["O", "4c", 0.0364, 0.6171, 0.2239], ["O", "4c", 0.1267, 0.3008, 0.8881], ["O", "4c", 0.1532, 0.7813, 0.8944]]}}, "values": {"formation_energy_eV_per_atom": -2.226, "energy_above_hull_meV_per_atom": 0, "cohesive_energy_eV_per_atom": 4.61, "band_gap_eV": 4.5, "gap_is_direct": false, "least_direct_gap_eV": 4.53, "density_g_per_cm3": 3.39, "volume_Å3_per_atom": 16.76, "magnetic_order": "none", "dimensions_of_bonding": 3, "is_polar": true, "nearest_neighbours_Å": {"Se–O": 1.68, "Ca–O": 2.31, "Ca–Cl": 2.9}, "neighbours": {"Ca1": "6 O (2 at 2.43, 2 at 2.44 and 2 at 2.51 Å) and 2 Cl at 3.03 Å", "Ca2": "5 O at 2.31 to 2.60 Å and 3 Cl (2 at 2.90 and 1 at 3.20 Å)", "Se": "3 O (1 at 1.68, 1 at 1.71 and 1 at 1.73 Å) [SeO₃ trigonal pyramid]", "Cl": "4 Ca (2 at 2.90, 1 at 3.03 and 1 at 3.20 Å)", "O1": "1 Se at 1.68 Å and 2 Ca at 2.31 and 2.51 Å", "O2 and O3": "1 Se at 1.71 to 1.73 Å and 3 Ca at 2.33 to 2.60 Å"}, "shortest_distances_of_other_pairs_Å": {"Ca–Se": 3.24, "Ca–Ca": 3.75}, "lowest_mixture_of_other_formulas": [{"formula": "CaSeO3", "space_group": "P2_1/c", "share_of_atoms": 0.769, "formation_energy_eV_per_atom": -2.038, "structure_is_from": "the Materials Project"}, {"formula": "CaCl2", "space_group": "Pbcn", "share_of_atoms": 0.231, "formation_energy_eV_per_atom": -2.74, "structure_is_from": "the Materials Project"}], "energy_above_that_mixture_meV_per_atom": -26}, "notes_on_the_results": {"notes": ["Through its 2 Cl and 6 O, Ca1 shares faces with 2 Ca, edges with 4 Ca and 2 Se, and corners with 2 Ca and 2 Se. Through its 3 Cl and 5 O, Ca2 shares a face with 1 Ca, edges with 6 Ca and 1 Se, and corners with 3 Ca and 3 Se. Through its 3 O, Se shares edges with 2 Ca, and corners with 4 Ca.", "The relaxed crystal is itself among the listed phases, one built by analogy with a form of Sr₃Se₂Cl₂O₆.", "No moments survive from a start with parallel spins.", "The band gap is indirect, from the zone-boundary point k = (0.5, 0.5, −0.5) to a point near k = (0.99, 0.31, −0.5). The least direct gap lies at a point near k = (0.99, 0.34, −0.5). Here k is in the reciprocal axes of the conventional cell."]}, "run_times": {"relaxation_and_ground_state": ["The learned potential PET-MAD, first guess at the structure, which DFT may not use (13 atoms): 16 s on 4 vCPUs (AMD EPYC).", "r²SCAN single point, 2 runs (13 atoms): 23 s (50 k-points, spin-polarised) and 31 s (192 k-points) on 4 vCPUs (Intel Xeon).", "r²SCAN relaxation (13 atoms, 50 k-points, 6 steps): 7 s on 16 vCPUs (AMD EPYC).", "r²SCAN single point with band energies (13 atoms, 50 k-points, bands at 103 k-points): 13 s on 16 vCPUs (AMD EPYC).", "r²SCAN single point with band energies, 2 runs (13 atoms, 50 k-points): 16 s (bands at 23 k-points) and 40 s (bands at 30 k-points) on 4 vCPUs.", "Together these used 14 vCPU-minutes."]}}